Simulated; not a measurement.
{"formula": "VMnFe4Si2", "space_group": "R-3m", "property": "relaxed structure and formation energy", "method": {"name": "r²SCAN", "program": "dft", "known_error": "On magnetic metals in our tests, it missed measured formation enthalpies by 0.08 eV per atom and volumes by 2% on average. Its competing phases and elements may have used one too. Put on one zero, their energies agreed within 0.13 meV per atom in nine of ten, but about one magnetic run in fifty ended in another state."}, "notes": ["A learned potential took the relaxation's first steps, and DFT finished it. No distortion of lower symmetry was looked for, except any that an order of spins or orbitals brings, so the crystal may be unstable against one.", "The hull is built from a list of measured and predicted phases of these elements, in the same method. Most of those were relaxed by a learned potential and then loosely by DFT, which in a few left the potential's cell as it was.", "In our tests the cohesive energies of 22 transition metals missed by 0.4 eV per atom on average, and a compound carries its elements' errors in proportion.", "The states at the Fermi level are averaged over about 0.1 eV.", "A label such as Fe1 counts that element's sites, in the structure's order.", "Our list of phases has no other structure of this formula, so none was compared.", "The relaxed crystal is itself among the listed phases, one from the Materials Project.", "r²SCAN puts the magnetic metals Cr, Fe and Co too low in energy beside many of their compounds, so one that has been made can seem unstable, most of all where that element is among its competing phases. In our tests, the formation energies of CoSb, Co₂P, Zr₂Co, HfCo₂, FeGe, FeSi and Cr₃Si lay about 0.1 to 0.2 eV per atom above measured ones, but those of Pt's alloys with Cr or Fe (CrPt₃, FePt, FePt₃ and Fe₃Pt) lay about as far below.", "r²SCAN can give a metal moments that are too large, or that the real one lacks, and can choose the wrong order."], "structure": {"cell": {"a": 3.938, "c": 19.319}, "sites": [["V", "3a", 0, 0, 0], ["Mn", "3b", 0, 0, 0.5], ["Fe", "6c", 0, 0, 0.1216], ["Fe", "6c", 0, 0, 0.3731], ["Si", "6c", 0, 0, 0.2476]], "relaxed_in": "r²SCAN", "before_relaxation": {"source": "a calculated one from the Materials Project", "space_group": "R-3m", "cell": {"a": 3.971, "c": 19.408}, "sites": [["V", "3a", 0, 0, 0], ["Mn", "3b", 0, 0, 0.5], ["Fe", "6c", 0, 0, 0.123], ["Fe", "6c", 0, 0, 0.3734], ["Si", "6c", 0, 0, 0.2484]]}}, "values": {"formation_energy_eV_per_atom": -0.277, "energy_above_hull_meV_per_atom": 41, "cohesive_energy_eV_per_atom": 4.76, "band_gap_eV": 0.0, "states_at_fermi_level_per_eV_per_atom": 0.33, "unenhanced_sommerfeld_coefficient_mJ_per_K2_per_mol_of_atoms": 0.78, "density_g_per_cm3": 7.4, "volume_Å3_per_atom": 10.81, "magnetic_order": "ferrimagnetic", "kind_of_order_is_decided_in_this_method": true, "net_moment_μB_per_formula_unit": 4.0, "dimensions_of_bonding": 3, "is_polar": false, "nearest_neighbours_Å": {"V–Fe": 2.35, "Fe–Si": 2.38, "Mn–Fe": 2.43}, "neighbours": {"V": "8 Fe (2 at 2.35 and 6 at 2.40 Å) and 6 Si at 2.81 Å", "Mn": "8 Fe (6 at 2.43 and 2 at 2.45 Å) and 6 Si at 2.76 Å", "Fe1": "1 V at 2.35 Å, 4 Si (3 at 2.38 and 1 at 2.44 Å), 3 Mn at 2.43 Å and 6 Fe (3 at 2.77 and 3 at 2.86 Å)", "Fe2": "3 V at 2.40 Å, 4 Si (1 at 2.42 and 3 at 2.44 Å), 1 Mn at 2.45 Å and 6 Fe (3 at 2.74 and 3 at 2.77 Å)", "Si": "8 Fe (3 at 2.38, 1 at 2.42 and 4 at 2.44 Å), 3 Mn at 2.76 Å and 3 V at 2.81 Å"}, "shortest_distances_of_other_pairs_Å": {"Si–Si": 3.87, "V–V": 3.94, "Mn–Mn": 3.94, "V–Mn": 3.94}, "lowest_mixture_of_other_formulas": [{"formula": "Fe2VSi", "space_group": "Fm-3m", "share_of_atoms": 0.389, "formation_energy_eV_per_atom": -0.363, "structure_is_from": "the Materials Project"}, {"formula": "MnFeSi", "space_group": "Pnma", "share_of_atoms": 0.292, "formation_energy_eV_per_atom": -0.352, "structure_is_by_analogy": true}, {"formula": "Fe13Si2", "space_group": "C2/m", "share_of_atoms": 0.208, "formation_energy_eV_per_atom": -0.133, "structure_is_by_analogy": true}, {"formula": "VMnFeSi", "space_group": "F-43m", "share_of_atoms": 0.111, "formation_energy_eV_per_atom": -0.411, "structure_is_from": "OQMD"}], "energy_above_that_mixture_meV_per_atom": 41}, "notes_on_the_results": {"notes": ["The formation energy is relative to bcc V, antiferromagnetic δ-Mn (lower in r²SCAN than its usual form), ferromagnetic bcc Fe and diamond Si."]}, "run_times": {"relaxation_and_ground_state": ["The learned potential PET-OMat, first guess at the structure, which DFT may not use (8 atoms): 8 s on 4 vCPUs (AMD EPYC).", "r²SCAN single point, 12 runs (spin-polarised): from 9 s (8 atoms, 108 k-points) to 53 s (8 atoms, 1,600 k-points) on 4 vCPUs, summing to 4.6 min.", "r²SCAN single point, 7 runs (spin-polarised): from 7 s (16 atoms, 256 k-points, light settings) to 75 s (16 atoms, 800 k-points) on 16 vCPUs, summing to 3.6 min.", "r²SCAN single point (16 atoms, 256 k-points, spin-polarised, light settings): 3 s on one H100 GPU.", "r²SCAN relaxation (8 atoms, 500 k-points, spin-polarised, 5 steps): 4 s on one H100 GPU.", "r²SCAN relaxation, 3 runs (16 atoms, 240 k-points, spin-polarised): from 39 s (6 steps) to 51 s (7 steps) on 16 vCPUs (Intel Xeon), summing to 2.2 min.", "r²SCAN relaxation (8 atoms, 500 k-points, spin-polarised, 8 steps): 30 s on 4 vCPUs (AMD EPYC).", "r²SCAN single point, 9 runs (spin-polarised, light settings): from 36 s to 5.2 min (both of those: 8 atoms, 500 k-points) on 4 vCPUs, summing to 23 min.", "r²SCAN single point, 6 runs (16 atoms, spin-polarised): from 80 s to 6.0 min (both of those: 256 k-points, light settings) on 16 vCPUs, summing to 15 min.", "r²SCAN single point (16 atoms, 250 k-points, spin-polarised, light settings): 14 s on one H100 GPU.", "r²SCAN single point, with its SCF unconverged, 3 runs (16 atoms, 256 k-points, spin-polarised, light settings): 6.4 to 9.2 min each on 4 vCPUs (Intel Xeon), summing to 24 min.", "r²SCAN single point with band energies (8 atoms, 1,600 k-points, bands at 266 k-points, spin-polarised): 59 s on 4 vCPUs (Intel Xeon 6975P-C).", "r²SCAN single point with band energies (8 atoms, 1,600 k-points, bands at 9 k-points, spin-polarised): 13 s on 16 vCPUs (AMD EPYC).", "Together these used 9.3 vCPU-hours and 22 s of an H100."]}}